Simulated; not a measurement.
{"formula": "Ba(O2)5", "space_group": "P4/mmm", "property": "electric field gradients and quadrupole couplings", "method": {"name": "r²SCAN+rVV10", "program": "dft", "known_error": "In our tests on 74 crystals, none a known magnet or with a U, 83 quadrupole couplings lay typically 10% from the measured ones, but small ones can be far off, and in four salts with nearly degenerate d orbitals Fe's Mössbauer splittings were mostly 1.6 to 3 times too large."}, "notes": ["The gradients are for atoms at rest. Vzz is the tensor's principal value of largest size. A coupling is the size of eQVzz/h, for the isotope's tabulated quadrupole moment Q (Stone, IAEA, INDC(NDS)-0833, 2021). A site's number counts its element's sites in the structure's order.", "The gradients are those of the magnetic state, whose order, uneven filling of the orbitals or slight distortion can give a site a gradient or an asymmetry that the structure's symmetry forbids. Where it makes a site's atoms differ, the largest is given. An NQR line leaves out the hyperfine field of that order, which would split it.", "The remaining notes are on the crystal's structure and ground state.", "A real form can lie above another if it is made at high pressure or temperature. DFT can also misrank two forms, as r²SCAN puts rutile above anatase, and hcp Co above bcc.", "Where the moments lie on non-metals, the gap in r²SCAN+rVV10 can be far narrower than a hybrid functional's.", "r²SCAN+rVV10 can choose the wrong magnetic order, or give one to a crystal that really has none."], "caution": "Some of these results are doubtful; see the notes after them.", "structure": {"cell": {"a": 6.147, "c": 5.133}, "sites": [["Ba", "1a", 0, 0, 0], ["O", "2h", 0.5, 0.5, 0.1176], ["O", "8s", 0.3989, 0, 0.2035]], "relaxed_in": "r²SCAN+rVV10", "starting_structure": "a calculated one from the Alexandria database"}, "values": {"sites": {"Ba": {"Vzz_1e21_V_per_m2": 21.8, "asymmetry": 0.0, "isotope": "137Ba", "quadrupole_coupling_size_MHz": 124, "highest_NQR_line_MHz": 62.1}, "O1": {"Vzz_1e21_V_per_m2": 14.4, "asymmetry": 0.0, "Vzz_axis": "along c (towards a neighbouring O)", "isotope": "17O", "quadrupole_coupling_size_MHz": 8.94, "highest_NQR_line_MHz": 2.68}, "O2": {"Vzz_1e21_V_per_m2": 18.5, "asymmetry": 0.85, "Vzz_axis": "at right angles to c (towards a neighbouring O)", "isotope": "17O", "quadrupole_coupling_size_MHz": 11.4, "highest_NQR_line_MHz": 3.1}}}, "ground_state": {"method": "r²SCAN+rVV10", "program": "dft", "energy_above_hull_meV_per_atom": 189, "magnetic_order": "antiferromagnetic", "kind_of_order_is_decided_in_this_method": false}, "notes_on_the_results": {"notes": ["By Löwdin's projections, O1's p orbital along the axis of Vzz holds 1.17 electrons, and the two across it 1.49 each on average; O2's p orbital along the axis of Vzz holds 1.14 electrons, and the two across it 1.59 each on average. These counts move charge from anions to cations, so they compare only between sites with like neighbours, and to about 0.03 electron. In our tests such counts followed large changes of a gradient, but not always those of about 10%.", "Where the asymmetry is near 1, Vzz's sign and axis say little.", "The remaining notes are on the crystal's structure and ground state.", "Another structure of this formula, one from the Materials Project in space group P4/mcc, lies 22 meV per atom below the crystal.", "The magnetic order is undecided, since the lowest states are too close to rank with confidence."]}, "run_times": {"this_property": ["r²SCAN+rVV10 single point with electric field gradients (22 atoms, 100 k-points, spin-polarised): 15 s on 16 vCPUs (AMD EPYC).", "r²SCAN+rVV10 single point (22 atoms, 100 k-points, spin-polarised): 18 s on 16 vCPUs (AMD EPYC).", "Together these used 8.8 vCPU-minutes."]}}